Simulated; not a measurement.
{"formula": "MgRu5Si4", "space_group": "P4/mmm", "property": "band gap", "method": {"name": "HSE06, without phonons or spin–orbit coupling", "program": "dft", "known_error": "In our tests HSE06 closed several narrow gaps, of up to 0.3 eV, and an optical one of 0.75 eV. A zero can also be false where the real crystal has a lower symmetry."}, "structure": {"cell": {"a": 2.929, "c": 14.978}, "sites": [["Mg", "1a", 0, 0, 0], ["Ru", "1d", 0.5, 0.5, 0.5], ["Ru", "2h", 0.5, 0.5, 0.119], ["Ru", "2h", 0.5, 0.5, 0.3085], ["Si", "2g", 0, 0, 0.2021], ["Si", "2g", 0, 0, 0.4012]], "relaxed_in": "r²SCAN", "starting_structure": "a calculated one from the Alexandria database"}, "values": {"band_gap_eV": 0.0}, "ground_state": {"method": "r²SCAN", "program": "dft", "energy_above_hull_meV_per_atom": 37, "band_gap_eV": 0.0, "magnetic_order": "none"}, "run_times": {"this_property": ["HSE06 single point with band energies (10 atoms, 162 k-points, bands at 9 k-points): 20 s on 16 vCPUs (AMD EPYC)."]}}